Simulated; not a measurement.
{"formula": "CsTmZnTe3", "space_group": "Cmcm", "property": "relaxed structure and ground state", "method": {"name": "MS2", "program": "VASP 6.6.1", "in_general": "The crystal is relaxed with density functional theory in VASP, a plane-wave PAW code, using MS2, a meta-GGA functional, with spin. DFT starts from a learned potential's guess (PET-MAD or PET-OMat) where that lies near the starting structure, and from the starting structure too where the guess goes far. A few collinear magnetic orders are tried wherever a moment survives, and the relaxation keeps the starting symmetry unless such an order lowers it. All this is at 0 K, for perfectly ordered crystals, without zero-point energy, spin–orbit coupling, a Hubbard U or long-range dispersion forces. VASP gives the energies, forces and stresses, and our own optimiser moves the atoms and the cell, with the stress corrected for the finite cutoff. In our tests, runs on one structure settled in states up to 0.17 eV per atom apart, and volumes were up to 8% too small.", "caveats": ["Tm's empty 4f level may really lie below the conduction band, and narrow the gap.", "Holding 4f in the core can leave false steps in formation energy against La and Lu, which keep it in the valence. We haven't measured them in MS2. A frozen 4f shell overstates the lanthanides' contraction. In our r²SCAN tests against measured cells, insulators' volumes were typically 2% too large with Pr or Nd and 1 to 2% too small with Dy to Tm, against 0.5% too large with Y, La or Lu.", "Spin–orbit coupling, which is left out, may narrow this gap. In our tests on 257 tellurides, pooled over methods from PBE and r²SCAN to hybrids and G₀W₀, it took 0.2 eV off the gap in the median, and up to 0.6.", "Our PAW files hold the 4f electrons of Tm in the core, as those of a trivalent ion, so its 4f moments and levels are left out unless a method treats that shell by name."]}, "notes": ["Tm is calculated as trivalent, with its 4f electrons held in the core, so their moment and levels are left out.", "Holding 4f in the core can leave false steps in formation energy against La and Lu, which keep it in the valence. We haven't measured them in MS2. A frozen 4f shell overstates the lanthanides' contraction. In our r²SCAN tests against measured cells, insulators' volumes were typically 2% too large with Pr or Nd and 1 to 2% too small with Dy to Tm, against 0.5% too large with Y, La or Lu. Tm's empty 4f level may really lie below the conduction band, and narrow the gap."], "values": {"volume_Å3_per_atom": 35.58, "density_g_per_cm3": 5.83, "formation_energy_eV_per_atom": -1.114, "band_gap_eV": 1.47, "least_direct_gap_eV": 1.47, "magnetic_order_without_4f_moments": "none"}, "structure": {"cell": {"a": 4.344, "b": 17.126, "c": 11.481}, "sites": [["Cs", "4c", 0, 0.2527, 0.25], ["Tm", "4a", 0, 0, 0], ["Zn", "4c", 0, 0.536, 0.25], ["Te", "4c", 0, 0.9409, 0.25], ["Te", "8f", 0, 0.3823, 0.5569]], "relaxed_in": "MS2", "starting_structure": "a measured one from the Crystallography Open Database", "before_relaxation": {"space_group": "Cmcm", "cell": {"a": 4.347, "b": 16.712, "c": 11.516}, "sites": [["Cs", "4c", 0, 0.2551, 0.25], ["Tm", "4a", 0, 0, 0], ["Zn", "4c", 0, 0.5396, 0.25], ["Te", "4c", 0, 0.9411, 0.25], ["Te", "8f", 0, 0.3784, 0.5545]]}}, "measured": ["Measured at 153 K: a = 4.347 Å, b = 16.712 Å and c = 11.516 Å (Yao et al., Inorganic Chemistry, 2004; COD 4312037). The relaxed volume is 2.1% larger. In the measured cell, the relaxed fractional coordinates put every atom within 0.08 Å of its measured place."], "notes_on_the_results": {"notes": ["Relaxed CsTmZnTe₃: space group Cmcm, 12 atoms in the primitive cell, 35.58 Å³ per atom, 5.83 g/cm³", "Neighbours: Cs has 8 Te (4 at 3.87, 2 at 3.89 and 2 at 4.16 Å). Tm has 6 Te (4 at 3.03 and 2 at 3.04 Å) [TmTe₆ octahedron]. Zn has 4 Te (2 at 2.62 and 2 at 2.71 Å) [ZnTe₄ tetrahedron, angles 106 to 116°]. Te1 has 2 Zn at 2.71 Å (106° apart), 2 Tm at 3.04 Å and 2 Cs at 3.89 Å. Te2 has 1 Zn at 2.62 Å, 2 Tm at 3.03 Å and 3 Cs (2 at 3.87 and 1 at 4.16 Å). The shortest Tm–Zn distance is 3.65 Å.", "Formation energy: −1.114 eV per atom, from bcc Cs (space group Im-3m), hcp Tm (space group P6_3/mmc), hcp Zn (space group P6_3/mmc) and trigonal Te (space group P3_121).", "Magnetism: no moments survive from a start with parallel spins. Tm's 4f moment is left out, since its 4f electrons are held in the core.", "Band gap (MS2): 1.47 eV, direct, at Γ. Spin–orbit coupling, which is left out, may narrow this gap. In our tests on 257 tellurides, pooled over methods from PBE and r²SCAN to hybrids and G₀W₀, it took 0.2 eV off the gap in the median, and up to 0.6."]}, "run_times": {"this_calculation": ["VASP, MS2 single point (12 atoms, 20 k-points, spin-polarised, light settings): 11 min on 4 vCPUs (AMD EPYC).", "The learned potential PET-OMat, finite-difference Hessian to precondition DFT's relaxation, 2 runs (12 atoms): 11 to 13 s each on 4 vCPUs (AMD EPYC).", "VASP, MS2 relaxation, 2 runs (12 atoms, 3 steps): 7.0 min (20 k-points) and 8.8 min (81 k-points) on 16 vCPUs (Intel Xeon).", "VASP, MS2 single point with band energies (12 atoms, 24 k-points, bands at 52 k-points): 6.1 min on 16 vCPUs (Intel Xeon).", "Together these used 6.6 vCPU-hours."]}}